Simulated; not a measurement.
{"material": "amorphous B₆₁C₂₇N₁₂ at 1.921 g/cm³", "family": "covalent amorphous films", "design": {"base": "B", "second": "C", "second_percent": 27, "third": "N", "third_percent": 12, "fourth": null, "fourth_percent": 0, "packing": 65}, "nominal_atomic_percent": {"B": 61.0, "C": 27.0, "N": 12.0}, "method": "One cell of this glass, which learned potentials quenched from the melt and DFT then relaxed. One cell's values scatter about the glass's. Springs hindered gas molecules from forming while it was hot, and where there is Si they also hinder any O from bonding to C or H. The density is an input. So fast a quench leaves far more dangling bonds than a real film has, and the composition may really crystallise or unmix. VASP then calculated the cells in r²SCAN+rVV10 at one k-point, without spin. A cell counts as relaxed if no force is over 0.15 eV/Å. A learned potential proposes how the ions follow a strain or a field, and directions in which it slides are pinned. That can leave one cell's modulus a fifth too high. The moduli are Voigt's averages, an upper bound. Neighbours are counted within 0.4 Å of the sum of their covalent radii but not across four-membered rings, and their means are over the atoms other than hydrogen. The mean bond length averages each kind of bond's median, and leaves out bonds to hydrogen. The formation energy is from the elements' crystals and molecules, whose runs had their own cutoff and k-meshes, with no correction. The electrons' responses are plain r²SCAN's. The spectrum is of independent electrons on a finer mesh, with the empty bands raised by HSE06's shift. The index is at 633 nm, from ε∞ in a finite field, with that spectrum's dispersion. A defect's absorption can pull a cell's index below √ε∞.", "check_against_measurements": {"summary": "Against measurements on deposited films, at their measured densities, this method's mean error, and its root-mean-square error in a change, were: Young's modulus 15% high and 31% (9 cases, and 4 with no value); index 31% high and 76% (10 cases, and 7 with no value); dielectric constant κ 4% low and 23% (13 cases, and 1 with no value). Over amorphous materials of all sorts, they were 1% high and 2% for 50 bond lengths, and 1% high and 13% for 53 coordination numbers. The index did no better than predicting no change. No formation energy or thermal conductivity was compared.", "properties": {"Young's modulus": {"bar": "missed, with an error in a change of 31%, against a bar of 22% and 143% for predicting no change", "least_change_taken_as_resolved": "37%"}, "dielectric constant κ": {"bar": "missed, with an error in a change of 23%, against a bar of 15% and 40% for predicting no change", "least_change_taken_as_resolved": "27%"}, "mean bond length": {"bar": "missed, with an error in a change of 2.7% among films, against a bar of 2% and 22% for predicting no change", "least_change_taken_as_resolved": "4%"}, "mean coordination number": {"bar": "missed, with an error in a change of 13% (15% among films), against a bar of 10% and 69% for predicting no change", "least_change_taken_as_resolved": "17%"}}, "failed": {"refractive index": "an error in a change of 76%, against a bar of 3.5% and 18% for predicting no change"}}, "atoms_in_the_cell": {"B": 60, "C": 27, "N": 12}, "density_g_per_cm3": 1.921, "youngs_modulus_gpa": 180.074, "mean_coordination": 3.758, "mean_bond_length_angstrom": 1.622, "formation_energy_ev_per_atom": 0.076, "pressure_gpa": -2.576, "bulk_modulus_gpa": 127.038, "shear_modulus_gpa": 71.246, "failures": [], "structure_from_the_learned_potential": {"cubic_cell_side_angstrom": 9.954, "positions_angstrom": {"B": [[9.483, 2.731, 1.061], [4.628, 2.833, 6.223], [0.47, 0.572, 2.214], [7.239, 3.777, 6.614], [5.609, 9.478, 1.21], [1.803, 2.662, 2.001], [7.8, 5.21, 7.338], [3.462, 7.108, 0.806], [2.473, 1.995, 7.23], [6.297, 8.845, 8.802], [1.356, 4.227, 0.222], [3.546, 8.48, 9.748], [6.533, 6.344, 8.176], [8.076, 2.282, 3.126], [8.865, 4.676, 9.528], [5.441, 9.314, 5.042], [0.276, 9.509, 4.493], [0.728, 5.732, 8.133], [9.214, 8.188, 2.526], [3.806, 1.232, 1.971], [8.155, 6.782, 7.845], [7.781, 4.641, 3.27], [3.092, 1.134, 5.393], [7.143, 0.47, 8.632], [5.64, 6.268, 5.371], [1.345, 7.3, 8.294], [6.407, 7.891, 7.24], [7.19, 3.869, 1.411], [2.864, 0.912, 0.026], [4.076, 2.113, 7.69], [7.548, 7.466, 9.402], [8.96, 8.132, 8.472], [7.252, 1.406, 5.391], [5.155, 6.772, 7.198], [6.855, 9.573, 7.179], [5.024, 0.805, 9.687], [8.354, 3.63, 5.163], [1.584, 3.683, 7.887], [2.808, 9.291, 8.027], [3.275, 4.714, 1.986], [9.616, 2.022, 6.85], [6.772, 0.238, 3.152], [5.479, 7.775, 5.745], [6.193, 5.112, 9.398], [2.212, 0.956, 3.957], [7.109, 1.43, 0.831], [8.159, 8.163, 6.676], [8.505, 9.685, 7.717], [7.513, 5.268, 5.49], [3.651, 2.917, 3.736], [5.681, 4.754, 7.617], [8.354, 9.483, 0.965], [5.429, 4.465, 3.518], [4.853, 1.011, 6.665], [3.558, 5.238, 8.641], [4.881, 2.61, 9.189], [0.828, 9.014, 0.069], [0.233, 9.865, 6.1], [7.864, 6.449, 0.793], [7.938, 9.153, 9.358]], "C": [[4.678, 9.944, 2.397], [5.036, 9.172, 9.708], [2.835, 7.713, 8.081], [3.955, 1.739, 0.451], [7.48, 4.926, 0.331], [8.207, 2.504, 6.222], [5.639, 3.967, 6.241], [6.334, 1.605, 9.421], [6.132, 0.426, 6.014], [7.046, 9.919, 1.655], [1.095, 2.594, 7.113], [8.586, 7.747, 5.099], [3.325, 0.596, 6.986], [5.272, 9.679, 3.597], [1.981, 4.777, 8.805], [4.918, 4.338, 8.973], [2.228, 9.638, 9.545], [8.252, 6.436, 4.683], [3.797, 6.662, 7.926], [9.186, 5.391, 8.137], [2.797, 1.939, 2.924], [7.982, 2.499, 1.565], [9.844, 9.305, 1.431], [5.841, 4.874, 5.014], [9.213, 8.512, 4.071], [8.277, 6.082, 3.299], [8.487, 6.876, 2.163]], "N": [[0.375, 8.087, 9.001], [3.507, 6.018, 1.456], [1.01, 0.34, 3.566], [2.129, 3.951, 1.431], [8.543, 3.494, 3.79], [9.637, 0.544, 7.126], [0.594, 1.937, 1.666], [4.04, 4.169, 3.13], [6.493, 4.308, 2.61], [9.881, 3.853, 0.244], [3.89, 2.363, 5.087], [7.454, 1.261, 3.948]]}}, "structure_relaxed_by_dft": {"cubic_cell_side_angstrom": 9.954, "positions_angstrom": {"B": [[9.497, 2.689, 1.053], [4.562, 2.893, 6.228], [0.468, 0.554, 2.219], [7.148, 3.886, 6.382], [5.623, 9.485, 1.238], [1.803, 2.649, 2.006], [8.035, 5.226, 7.271], [3.418, 7.13, 0.919], [2.37, 2.05, 7.244], [6.275, 8.84, 8.837], [1.388, 4.226, 0.262], [3.512, 8.461, 9.828], [6.572, 6.168, 8.141], [8.057, 2.256, 3.074], [8.895, 4.685, 9.566], [5.479, 9.18, 5.041], [0.184, 9.554, 4.517], [0.826, 5.719, 8.22], [9.173, 8.175, 2.487], [3.787, 1.204, 2.017], [8.121, 6.826, 7.807], [7.829, 4.572, 3.151], [3.049, 1.128, 5.421], [7.081, 0.452, 8.643], [6.45, 6.252, 5.057], [1.387, 7.313, 8.362], [6.496, 7.799, 7.416], [7.195, 3.783, 1.33], [2.876, 0.907, 0.072], [4.027, 2.158, 7.71], [7.487, 7.472, 9.364], [8.97, 8.125, 8.469], [7.187, 1.424, 5.371], [5.184, 6.758, 7.246], [6.779, 9.559, 7.179], [4.986, 0.751, 9.742], [8.549, 3.721, 5.058], [1.564, 3.728, 7.911], [2.805, 9.35, 8.034], [3.297, 4.703, 2.035], [9.482, 2.135, 6.826], [6.744, 0.209, 3.163], [5.64, 7.575, 5.738], [6.198, 5.071, 9.352], [2.152, 0.978, 3.984], [7.1, 1.362, 0.804], [8.108, 8.219, 6.642], [8.432, 9.733, 7.69], [8.136, 5.232, 5.601], [3.642, 2.892, 3.747], [5.525, 4.871, 7.574], [8.373, 9.446, 0.964], [5.513, 4.354, 3.498], [4.809, 1.065, 6.658], [3.605, 5.263, 8.701], [4.856, 2.634, 9.183], [0.812, 9.039, 0.068], [0.129, 9.926, 6.125], [7.812, 6.413, 0.758], [7.948, 9.176, 9.356]], "C": [[4.682, 9.934, 2.423], [4.995, 9.146, 9.751], [2.865, 7.764, 8.127], [3.942, 1.747, 0.508], [7.479, 4.884, 0.301], [8.094, 2.578, 6.125], [5.522, 4.081, 6.221], [6.246, 1.591, 9.445], [6.056, 0.415, 6.008], [7.063, 9.867, 1.673], [0.996, 2.679, 7.12], [8.485, 7.828, 5.05], [3.254, 0.65, 6.988], [5.25, 9.601, 3.635], [2.038, 4.787, 8.845], [4.878, 4.31, 8.988], [2.22, 9.653, 9.561], [7.999, 6.532, 4.615], [3.864, 6.723, 8.0], [9.293, 5.358, 8.181], [2.773, 1.927, 2.952], [8.0, 2.415, 1.495], [9.879, 9.285, 1.429], [5.972, 4.771, 4.993], [9.151, 8.538, 4.053], [8.141, 6.081, 3.248], [8.438, 6.869, 2.116]], "N": [[0.372, 8.109, 8.982], [3.513, 6.022, 1.543], [0.934, 0.381, 3.608], [2.141, 3.953, 1.473], [8.613, 3.468, 3.656], [9.524, 0.656, 7.11], [0.622, 1.897, 1.624], [4.082, 4.129, 3.177], [6.508, 4.194, 2.538], [9.904, 3.852, 0.264], [3.863, 2.341, 5.111], [7.387, 1.272, 3.927]]}}, "run_times": ["melt and quenches on learned NEPs in LAMMPS, and an anneal on PET-MAD-S 1.6, 6 runs (99 to 101 atoms): 5,106 to 7,591 s each on 4 vCPUs (AMD EPYC).", "r²SCAN+rVV10 relaxation in VASP, 6 runs (99 to 101 atoms): 348 to 1,433 s each on 16 vCPUs (AMD EPYC, Intel Xeon).", "r²SCAN response to a field in VASP, 4 runs (99 to 101 atoms): 980 to 2,108 s each on 16 vCPUs (AMD EPYC, Intel Xeon).", "r²SCAN response to a field in VASP (again, by damped steps, as the Born charges had missed their sum rule), with no result, 2 runs: 3,790 to 8,478 s each on 16 vCPUs (AMD EPYC).", "r²SCAN+rVV10 force constants in VASP, 4 runs (99 to 101 atoms): 415 to 826 s each on 16 vCPUs (AMD EPYC, Intel Xeon).", "r²SCAN+rVV10 elastic constants in VASP, 6 runs (99 to 101 atoms): 499 to 1,348 s each on 16 vCPUs (AMD EPYC, Intel Xeon).", "HSE06 levels in VASP, 4 runs (99 to 101 atoms): 74 to 102 s each on 16 vCPUs (AMD EPYC).", "r²SCAN optical spectrum in VASP, 4 runs (99 to 101 atoms): 174 to 448 s each on 16 vCPUs (AMD EPYC, Intel Xeon).", "r²SCAN response to a field in VASP (again, by damped steps, as the Born charges had missed their sum rule), 2 runs (101 atoms): 2,928 to 6,886 s each on 16 vCPUs (AMD EPYC)."]}